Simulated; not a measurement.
{"formula": "VSi2O6", "space_group": "C2/c", "property": "a calculation that gave no result", "of": {"calculation": "magnetocrystalline anisotropy", "settings": {"functional": "r2SCAN", "self-consistent": false}}, "method": {"name": "magnetocrystalline anisotropy, for the crystal as relaxed in r²SCAN+U (U = 1 eV on V)", "program": "dft"}, "notes": ["The remaining notes are on the crystal's structure and ground state.", "r²SCAN+U can choose the wrong magnetic order, or give one to a crystal that really has none.", "A U can give moments to a compound with one d electron that really has none, as it does the metal SrVO₃, and VO₂, whose ions really pair."], "caution": "The crystal's structure or ground state is in some doubt; see the notes after the results.", "structure": {"cell": {"a": 9.466, "b": 8.678, "c": 5.3, "beta": 110}, "sites": [["V", "4e", 0, 0.1018, 0.25], ["Si", "8f", 0.1999, 0.415, 0.2479], ["O", "8f", 0.1149, 0.0703, 0.6359], ["O", "8f", 0.1366, 0.2407, 0.2214], ["O", "8f", 0.1406, 0.4929, 0.9556]], "relaxed_in": "r²SCAN+U (U = 1 eV on V)", "starting_structure": "a calculated one from the Alexandria database"}, "ground_state": {"method": "r²SCAN+U", "program": "dft", "energy_above_hull_meV_per_atom": 64, "magnetic_order": "ferromagnetic", "kind_of_order_is_decided_in_this_method": false}, "notes_on_the_results": {"notes": ["The anisotropy is not settled, since second variation couldn't be solved, and self-consistent runs alone aren't made for an order of so low a symmetry. The finest k-mesh has 75 points, with a smearing of 0.05 eV.", "The remaining notes are on the crystal's structure and ground state.", "The magnetic order is undecided, since the lowest states are too close to rank with confidence.", "The gap depends on the order: in r²SCAN+U and on the same k-points, another state, with opposed spins and no net moment, has a gap that is 0.06 eV wider."]}, "run_times": {"this_calculation": ["r²SCAN single point with force-theorem magnetic anisotropy, stopped by an error (18 atoms, 60 k-points, spin-polarised): 18 s on 16 vCPUs (AMD EPYC).", "r²SCAN single point (18 atoms, 60 k-points, spin-polarised): 34 s on 4 vCPUs (AMD EPYC).", "r²SCAN single point (18 atoms, 75 k-points, spin-polarised): 12 s on 16 vCPUs (AMD EPYC).", "pymatgen, Ewald sums of magnetic dipoles: 1 s on 4 vCPUs (AMD EPYC).", "Together these used 10 vCPU-minutes."]}}